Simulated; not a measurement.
{"film": "RuAl", "face": "RuAl(110)", "precursor": "RuF5", "co_reactants": ["AlH(CH3)2"], "about": "A calculated cycle of thermal atomic layer deposition (ALD), in growth on one face of the film itself, so it says nothing of nucleation on another material. Its values are calculated, and use a measurement only where they say so. The precursor and the process may never have been tried, and volatility wasn't calculated. * marks an adsorbed species, (g) a gas and (s) a solid. Formulas show which atoms are joined, and no multiple bonds.", "caveat": "In rev-vdW-DF2's tests of this slab with Cl, CO and an adatom, a finer k-mesh than the energies' moved an energy of adsorption by up to 0.007 eV (0.4%), a wider cell (where the site was the same) by 0.01 eV (0.6%), and more held layers by 0.05 eV (2.7%), where the percentages are of those energies' mean size. The clean slab has no moment in rev-vdW-DF2, but r²SCAN+rVV10 has a magnetic state that is 1 meV an atom lower, which isn't used.", "series": ["Thermal ALD on RuAl(110) with AlH(CH3)2, in which the metal's precursor changes", "Thermal ALD on RuAl(110) from RuF5, in which the co-reactant changes", "Thermal ALD from RuF5 and AlH(CH3)2, in which the film or its face changes"], "conditions": "RuF5 at 10 Pa for 2 s, then AlH(CH3)2 at 100 Pa for 10 s, each followed by 5 s in vacuum. Single RuF5 units are in equilibrium with larger molecules, which are taken to land as such units with no barrier. Single AlH(CH3)2 units are in equilibrium with larger molecules, which are taken to land as such units with no barrier.", "method": {"slab": "The slab was cut from the crystal at rev-vdW-DF2's lattice (a = 2.993 Å), and is 6.3 Å thick, with its lowest 50% of atoms held and Al and Ru outermost. In rev-vdW-DF2 its surface energy is 42% above that of the lowest face that was tried, (100), at chemical potentials midway between those of the film's equilibria with its two neighbouring solids.", "dft": "Plane-wave PAW DFT in our DFT code. Each adsorbed fragment and each step was calculated alone on a slab about 11 to 14 Å wide. Learned potentials proposed poses and paths, and rev-vdW-DF2 gave the structures and the adsorbates' harmonic vibrations. r²SCAN+rVV10, optB88-vdW and RPBE are single points on those. optB88-vdW is close kin to rev-vdW-DF2, so their agreement shows little. RPBE has no dispersion, and can leave a molecule unbound on those structures, which acts as a false barrier to its landing, so its kinetics means little for bulky precursors. r²SCAN+rVV10 would make this slab a magnet, so for states with a moment it ran without spin, and rev-vdW-DF2's change with spin was added. ", "network": "The steps were listed by rule: the loss of each ligand, the scissions of small fragments, chosen transfers of H and of ligands, and the ways to volatile products. A step outside that list may be faster. A metal complex or silane that any of our cycles doses is taken only in the pose in which it lands, even where a step makes it on the face. Some have a form that is lower by 0.2 to about 2 eV, so such a step can be far too slow. No step here joins C* to C2*, which can matter. The co-reactant by itself runs on all this cycle's steps, which depend on the precursor's ligands, so its own deposit, and whether growth counts as self-limited, can differ greatly between cycles on one face.", "rates": "Harmonic transition-state theory, on the adsorbates' own modes less a saddle's lowest, with those under 50 cm⁻¹ raised to that, and ideal gases with their full entropy. There's no tunnelling, and equivalent paths count once. Diffusion and a molecule's landing in its adsorbed state are assumed to have no barrier. An atom joins or leaves a solid, with no barrier, as a bare adatom. On a flat face a lone one usually lies well above the solid, so the last ligand may leave more easily at a real step or island. A metal atom can also do so with one of the face's O, as at a kink, and in a further run with one halogen. Either can give etching, which may or may not be real. Where DFT's layers of a compound film's own elements, or of Al or Zn, gather into islands, atoms also pass straight between those and the solids, which can speed etching as well as growth, though a step's values are a lone adatom's. Other atoms first have to leave theirs.", "simulation": "Our own mean-field rate equations, with 15 sites a nm² and nothing fitted to measurements, ran from the clean face for up to 100 cycles. Residues can go on building up for thousands, so even a growth that isn't marked as still changing may later fall, or stop. By-products never return, one with a metal, Si or B but no C or H leaves no faster than its vapour pressure in that functional allows (where it isn't also a reactant, and the calculated solids and 100 Pa of O2 can make it up; RPBE's is often many powers of ten above the others', and can give false etching), and the face keeps its structure. In a cycle, residues stay on top and block the face, and a solid that their chemical potentials favour is only noted. The precursor was also run by itself, on the steps that all its cycles on this face share, and once more with its metal's carbides, nitrides, oxides and phosphides free to grow and one atomic layer of the film within reach. Any carbon of its own can also become graphite, with no barrier, in a third such run, and in no other. In those three its own O, and its N except on a nitride, are crowded as its other fragments are. No other solid has a surface of its own, so the model can miss the growth of an oxide that ends a real window. The cycles ended sooner only where they repeated exactly, or were very slow to integrate. Any others are marked as still changing if their deposit varied by over 5% plus 0.005 atoms a nm² in the last 30, unless they swing. A swing's mean can depend on the time steps. The metal and each calculated compound of the film's two elements can grow, with no barrier to nucleation or to mixing, though a bare metal atom reaches a compound only through its pure solid, and one atomic layer of the earlier film can react in each cycle, or in the whole of a reactant's run by itself. Many windows rest on that depth. Bare foreign adatoms that are under 1e-20 a site name no solid, unless the face also holds islands of them, or bare carbon chains. A gas whose solids weren't calculated is assumed to have another halide's vapour pressure: RuF3 takes RhF3's and RuF4 takes RhF4's. In rev-vdW-DF2 at 300 °C, 37 pairs of one metal's like chlorides, bromides and iodides, of which at least one was under 100 Pa, differed by a mean 0.8 powers of ten (6% of the free energy of vaporisation), and Mo's and Rh's fluorides by up to 4.", "crowding": "A fragment's binding weakens as in DFT's layers of it, or of one with the same two or more atoms other than H, and steeply beyond the densest, which a small cell can make too sharp for a large ligand. Any other, and NH3, is raised by the layer's spreading pressure times its van der Waals footprint, and if it's volatile by at most its binding. Any attraction in DFT's layers is left out, unless single atoms gather into islands. A gas with a calculated vapour pressure counts as volatile above 1e-4 Pa, a sharp switch that can itself start or stop the growth. Only this cycle's own layers lend their curves, so another cycle on this face may crowd the same fragment differently. A molecule that may lie on top of the layer takes almost no room, so one that evaporates slowly can pile up past a layer. A metal complex's saddle is raised as its reactants are, and any other by the mean of its two sides. There are no hydrogen bonds between unlike species, so NH3 and H2O are hindered too much. In 5678 of our rev-vdW-DF2 calculations of a fragment or a saddle in a layer of another, made after this rule was chosen, the mean rise was 0.52 eV, and 0.80 eV by this rule, whose mean error was 0.50 eV (77% of the rises' mean size). 40% of those layers were of O, CO, Cl or F, and 75% on pure metals. A full layer can jam, since a step's products need their whole size in it, which can give a false lack of growth. Growth can be very sensitive to those sizes: making one residue 7% smaller cut one cycle's a hundredfold, and giving fragments that differ only in H their own sizes, in place of one, moved some onsets by over 200 K, in several functionals alike. The model also assumes that H crowds only H, that bare metal atoms crowd only each other, that a co-reactant's own O, N, halogen, Si, B, Al or Zn species crowd only each other (but for O beside a halide or oxide precursor), and that all the rest crowd each other. In DFT's layers those groups do crowd each other. The assumption stands in for a real layer's defects and for reactions on top of it, so the groups' amounts can add up to more than a real face holds. One further run has a single group."}, "checks_against_measurements": ["This model missed our pass mark against published processes (70% of each outcome right, and temperatures within 50 K, better than guessing their median and 75% in order). So did an earlier version, whose cases guided its changes. It ran at its own doses, on flat faces, and is fitted to no case, but wasn't built blind to any. Growth counted, self-limited or not, at any temperature that the paper tried, unless one foreign solid stayed favoured. The figures are rev-vdW-DF2's. Its new cases are too few for a pass. Of 6 processes that grew the metal, it grew it in 3, but all of those are just old cases with one more dose. In 6 that grew an oxide or a nitride, it grew no metal, but nothing else either. For 7 precursors, its temperatures of decomposition were a mean 219 K from the published ones (42% of the absolute temperature; +162 K with its sign), or 120 K (23%; +40 K) if their carbon can become graphite, against 85 K for guessing their median. Many of the published ones are only upper bounds, and one is disputed. On the old cases, which are no test of the changes, it grew the metal in 19 of the 24 that did (RPBE in 4, and rev-vdW-DF2 in 2 if every adsorbate crowds every other), and wrongly in 3 of the 11 that didn't. It was off by 78 K (16%; +58 K) in 18 lowest reported temperatures of growth, against 47 K for guessing, and by 267 K (50%; +255 K) in 8 of decomposition, or 126 K (24%; +37 K) with graphite, against 86 K. Temperatures outside 50 to 650 °C count as those ends, and without graphite 9 of the 15 precursors didn't decompose below 650 °C. Most of the processes that grew the metal burn the ligands of Ru, Rh or Ir, and none confirms the model's growth from a chloride, or of a silicide or an aluminide.", "The model also missed our pass mark on published processes for Co, Cu, Ni, Pt, W and four nitrides, with no silicide or aluminide among them. They were listed beforehand, but the model was then changed after runs on closely related cycles, and a few weren't calculated. In rev-vdW-DF2 it grew the metal in 13 of 15 that did (7 if every adsorbate crowds every other, and 4 in RPBE), though two of those were only a Cu precursor's own decomposition. The count stayed at 13 until more of nitrogen's steps were added, which made it 14, but that came after these results had been seen, so the gain is no test. It grew the metal in just 2 of 12 more that had been set aside as poorer tests. It grew a conducting nitride in 2 of 10 that did, and only from 450 °C. Of 28 that gave an oxide, another nitride or nothing, it wrongly grew the conductor in 11 (4 with that crowding), and nothing in 14. With O₂ or O₃ as the only co-reactant, all 12 processes of Co, Cu, Ni and W really gave oxides, but it gave the metal in 7. It was off by a mean 122 K (23% of the absolute temperature; +89 K with its sign) in 11 lowest reported temperatures of growth, most of all on the nitrides, against 79 K for guessing their median. In 11 temperatures of decomposition, many only bounds and none on Cu or Ni, it was off by 264 K (51%; +264 K), or 135 K (26%; +84 K) with graphite, against 66 K. Those figures count as 650 °C the 2 that didn't grow below that, and the 7 that didn't decompose (1 with graphite).", "Against the tabulated enthalpies of 26 whole reactions of 12 precursors (halides, carbonyls and RuO₄), for each molecule of precursor, the mean absolute error was 1.57 eV (47% of the mean size) in rev-vdW-DF2, 1.59 (47%) in r²SCAN+rVV10, 1.94 (57%) in optB88-vdW and 1.76 (52%) in RPBE. Every one was too far uphill in every method, so the methods' spread doesn't show this error. VASP repeated three of them in all but RPBE, and was a further 0.05 to 0.36 eV uphill (2% to 13% of the error). In rev-vdW-DF2, 93 differences between them of over 0.3 eV (5.1 on average) were 15% off, and 95% had the right sign. So rev-vdW-DF2 missed our pass mark (0.5 eV and 15%). For 3 that burn two precursors' ligands, the mean absolute error was 5.53 eV (8.9% of the mean size) in rev-vdW-DF2, 4.46 (7.1%) in r²SCAN+rVV10, 5.67 (9.1%) in optB88-vdW and 4.88 (7.8%) in RPBE. So rev-vdW-DF2 missed our pass mark (the same).", "Against 15 barriers of small molecules on Ru, Rh, Ir and NiAl, derived from measurements (three are those of functionals that match molecular beams, one of them RPBE), the mean absolute error was 0.41 eV (46% of the mean size) in rev-vdW-DF2, 0.50 (55%) in r²SCAN+rVV10, 0.35 (39%) in optB88-vdW and 0.16 (18%) in RPBE. On average rev-vdW-DF2 put the 7 from the gas 0.56 eV (77%) too low, the 5 splittings on the surface 0.29 eV (31%) too low and the 3 recombinations 0.28 eV (22%) too high. In rev-vdW-DF2, 29 differences between them of over 0.2 eV (0.87 on average) were 58% off, and 86% had the right sign. So rev-vdW-DF2 missed our pass mark (0.2 eV and 25%, with differences under 50% off and 85% right in sign). RPBE met it. Trends between faces are barely tested. No measured case had a halogen, a precursor or a large ligand, or was on Mo or a silicide.", "Against 9 binding energies of H, O and small molecules on Ru, Rh and Ir, derived from measurements, the mean absolute error was 0.33 eV (29% of the mean size) in rev-vdW-DF2, 0.49 (43%) in r²SCAN+rVV10, 0.33 (29%) in optB88-vdW and 0.29 (25%) in RPBE. In rev-vdW-DF2, all of them were too strong. RPBE's error is mostly that of NH₃ and two alkanes, which it binds too weakly or not at all. In rev-vdW-DF2, 7 differences between them of over 0.2 eV (0.61 on average) were 25% off, and 100% had the right sign. So rev-vdW-DF2 missed our pass mark (0.2 eV and 25%, with differences under 50% off and 85% right in sign). Trends between faces are barely tested. No measured case had a halogen, a precursor or a large ligand, or was on Mo or a compound."], "this_network": {"fragments": 50, "steps": {"with a saddle": 69, "with no saddle on their lowest proposed path": 5, "with an estimated top": 5, "dropped, since a fragment of theirs falls apart by itself": 2, "left out for want of a value": 1}, "layers": 11, "left_out": ["AlH(CH3)2F* + RuF4* → Al(CH3)2F* + RuHF4*"]}, "how_steps_are_given": "All are for the bare face, and count from reactants that lie apart, so crowding changes them. A rate is the constant times each reactant's coverage, and a landing's is for one site at its dose's pressure. The lists of fastest steps rank only scissions, chosen transfers and desorption, and not additions or most other reverse steps, which may be faster.", "cycle": {"simulation": "rev-vdW-DF2's at 300 °C", "outcome": "the cycles deposit an excess of the co-reactant's metal, off the film's composition, with solid C favoured; a dose converts or removes nearly all of the main solid within reach, so the amounts may depend on that assumed depth; the co-reactant by itself, from the clean face, goes on depositing its own metal", "its mean cycle's balance for each Ru atom, to two figures, without traces but with side reactions, which an endless supply of gas can make huge": "2.4 RuAl(s) + 2.7 [RuF5]2(g) + 7.7 RuF5(g) + 520 AlH(CH3)2(g) → 0.069 Ru4Al13(s) + 0.074 Ru2Al3(s) + 0.2 RuAl2(s) + 2.7 RuAl6(s) + 490 Al(s) + 12 RuF4(g) + 1.2 AlH(CH3)F(g) + 3.8 AlHF2(g) + 8.4 AlF(g) + 44 C2H4(g) + 470 C2H2(g) + 1200 H2(g) + 0.73 CH3(g) + 9.6 CH4(g)", "doubt": "On a real face they may stay, or react in another way.", "route": "One closed route along that cycle's net flows, for one unit of RuAl6. Others run beside it, so its net reaction needn't be the balance. This route makes RuAl in the dose of RuF5, unlike the simulated dose as a whole, which loses it. This route uses up RuAl in the dose of AlH(CH3)2, unlike the simulated dose as a whole, which gains it.", "net": {"reaction": "1/2 [RuF5]2(g) + 11 AlH(CH3)2(g) → RuAl6(s) + 5 AlF(g) + 11 C2H2(g) + 55/2 H2(g)", "electronic energy, and free energy at 200, 300 and 400 °C with each gas at 1 bar, in eV": {"rev-vdW-DF2": [24.42, 3.19, -0.37, -3.97], "r²SCAN+rVV10": [29.42, 8.18, 4.62, 1.03], "optB88-vdW": [24.85, 3.61, 0.05, -3.54], "RPBE": [24.45, 3.21, -0.35, -3.94]}, "by_other_methods": {"about": "Enthalpy at 298 K, partly from measurement. The gases and the solid's free atoms are in each method, in Gaussians, with rev-vdW-DF2's vibrations. It has no spin–orbit coupling, whose lowering of a heavy atom would put deposition further downhill. No rate or simulation uses it. Against the tabulated enthalpies of 12 reductions of gaseous halides and oxides by H₂, the mean absolute error was 0.46 eV (20% of the mean size) in ωB97M-V, 0.55 (23%) in ωB97M(2) and 0.35 (15%) in CCSD(T). So ωB97M-V missed our pass mark (0.5 eV and 15%). On the 26 reactions by which the slabs' methods were checked, the mean absolute error was 0.72 eV (21% of the mean size) in ωB97M-V, 0.85 (25%) in ωB97M(2) and 0.32 (9.4%) in CCSD(T). On the 3 that burn ligands, the mean absolute error was 1.68 eV (2.7% of the mean size) in ωB97M-V, 1.68 (2.7%) in ωB97M(2) and 0.32 (2.1%) in CCSD(T) (on the 1 that gave a value). No scored case had Rh or Ir.", "enthalpy_at_25_°C_eV": {"ωB97M-V": 21.41, "ωB97M(2)": 20.99}}}, "doses": [{"dose": "RuF5", "sum": "2/5 RuAl6(s) + 1/2 [RuF5]2(g) → 7/5 RuAl(s) + AlF* + 4 F*", "steps": [{"step": "[RuF5]2(g) → 2 RuF5*", "times": "1/2", "rev-vdW-DF2": [-9.0, 0.0, 3.6, 3.3, 1.7], "r²SCAN+rVV10": [-8.93, 0.0, 3.6, 3.6, 3.3], "optB88-vdW": [-9.42, 0.0, 3.6, 3.4, 2.2], "RPBE": [-6.4, 0.0, 0.9, -1.3, -2.8]}, {"step": "1/5 RuAl6(s) → 1/5 RuAl(s) + Al*", "times": "2", "reaction_energy_eV": {"rev-vdW-DF2": -0.69, "r²SCAN+rVV10": -0.67, "optB88-vdW": -0.72, "RPBE": -0.44}}, {"step": "RuF5* + Al* → RuF4* + AlF*", "rev-vdW-DF2": [-2.07, 0.0, 13.0, 13.1, 13.1], "r²SCAN+rVV10": [-2.1, 0.05, 12.6, 12.6, 12.7], "optB88-vdW": [-2.1, 0.0, 13.0, 13.1, 13.1], "RPBE": [-2.24, 0.0, 13.0, 13.1, 13.1], "bonds_at_the_saddle": "Ru–F 2.32 Å, F–Al 2.28 Å", "log10_prefactor": 13.1}, {"step": "RuF4* → RuF3* + F*", "rev-vdW-DF2": [-0.66, 0.47, 7.8, 8.7, 9.3], "r²SCAN+rVV10": [-0.59, 0.41, 8.4, 9.2, 9.7], "optB88-vdW": [-0.52, 0.52, 7.2, 8.2, 8.9], "RPBE": [-0.73, 0.46, 7.8, 8.7, 9.3], "bonds_at_the_saddle": "Ru–F 2.43 Å", "log10_prefactor": 12.8}, {"step": "RuF3* → RuF2* + F*", "note": "In DFT further bonds parted beyond its top.", "rev-vdW-DF2": [-0.23, 0.59, 7.8, 8.9, 9.6], "r²SCAN+rVV10": [-0.15, 0.65, 7.2, 8.4, 9.2], "optB88-vdW": [-0.28, 0.58, 7.9, 9.0, 9.7], "RPBE": [-0.05, 0.5, 8.8, 9.7, 10.4], "bonds_at_the_saddle": "Ru–F 2.80 Å", "log10_prefactor": 14.1}, {"step": "RuF2* → RuF* + F*", "rev-vdW-DF2": [-0.14, 0.64, 7.0, 8.2, 9.0], "r²SCAN+rVV10": [-0.02, 0.67, 6.7, 7.9, 8.8], "optB88-vdW": [-0.09, 0.62, 7.1, 8.3, 9.1], "RPBE": [-0.23, 0.59, 7.5, 8.6, 9.4], "bonds_at_the_saddle": "Ru–F 2.77 Å", "log10_prefactor": 13.8}, {"step": "RuF* → Ru* + F*", "rev-vdW-DF2": [0.22, 0.42, 8.0, 8.8, 9.3], "r²SCAN+rVV10": [0.26, 0.42, 8.0, 8.8, 9.3], "optB88-vdW": [0.17, 0.34, 8.8, 9.4, 9.9], "RPBE": [0.47, 0.55, 6.6, 7.6, 8.3], "bonds_at_the_saddle": "Ru–F 2.63 Å", "log10_prefactor": 12.4}, {"step": "Ru* → Ru(s)", "reaction_energy_eV": {"rev-vdW-DF2": -1.53, "r²SCAN+rVV10": -1.58, "optB88-vdW": -1.46, "RPBE": -1.42}}, {"step": "Ru(s) + Al* → RuAl(s)", "reaction_energy_eV": {"rev-vdW-DF2": -0.38, "r²SCAN+rVV10": -0.54, "optB88-vdW": -0.37, "RPBE": -0.63}}]}, {"dose": "AlH(CH3)2", "sum": "7/5 RuAl(s) + 11 AlH(CH3)2(g) + AlF* + 4 F* → 7/5 RuAl6(s) + 5 AlF(g) + 11 C2H2(g) + 55/2 H2(g)", "steps": [{"step": "AlH(CH3)2(g) → AlH(CH3)2*", "times": "11", "rev-vdW-DF2": [-2.81, 0.0, 3.7, 4.8, 4.9], "r²SCAN+rVV10": [-3.19, 0.0, 2.7, 4.1, 4.8], "optB88-vdW": [-2.68, 0.0, 3.6, 4.7, 4.9], "RPBE": [-1.97, 0.0, 4.6, 5.0, 4.9]}, {"step": "AlH(CH3)2* → AlH(CH3)* + CH3*", "times": "11", "rev-vdW-DF2": [-0.41, 0.06, 12.1, 12.2, 12.3], "r²SCAN+rVV10": [-0.47, 0.07, 12.0, 12.1, 12.2], "optB88-vdW": [-0.32, 0.07, 12.0, 12.1, 12.2], "RPBE": [-0.29, 0.07, 12.0, 12.1, 12.2], "bonds_at_the_saddle": "Al–C 2.26 Å", "log10_prefactor": 12.8}, {"step": "AlH(CH3)* → Al(CH3)* + H*", "times": "11", "rev-vdW-DF2": [0.09, 0.09, 12.1, 12.3, 12.5], "r²SCAN+rVV10": [0.07, 0.07, 12.3, 12.5, 12.6], "optB88-vdW": [0.11, 0.11, 11.9, 12.2, 12.4], "RPBE": [0.11, 0.11, 11.9, 12.1, 12.3], "bonds_at_the_saddle": "Al–H 2.50 Å", "log10_prefactor": 13.1}, {"step": "Al(CH3)* → Al* + CH3*", "times": "11", "rev-vdW-DF2": [0.32, 0.88, 2.7, 4.2, 5.3], "r²SCAN+rVV10": [0.33, 0.97, 1.7, 3.4, 4.7], "optB88-vdW": [0.43, 0.94, 2.0, 3.7, 4.9], "RPBE": [0.76, 1.21, -0.9, 1.3, 2.9], "bonds_at_the_saddle": "Al–C 2.45 Å", "log10_prefactor": 12.0}, {"step": "1/5 RuAl(s) + Al* → 1/5 RuAl6(s)", "times": "7", "reaction_energy_eV": {"rev-vdW-DF2": 0.69, "r²SCAN+rVV10": 0.67, "optB88-vdW": 0.72, "RPBE": 0.44}}, {"step": "CH3* → CH2* + H*", "times": "22", "rev-vdW-DF2": [-0.27, 0.3, 10.8, 11.2, 11.5], "r²SCAN+rVV10": [-0.37, 0.31, 10.6, 11.1, 11.4], "optB88-vdW": [-0.24, 0.33, 10.4, 10.9, 11.2], "RPBE": [-0.24, 0.32, 10.6, 11.1, 11.4], "bonds_at_the_saddle": "C–H 1.59 Å", "log10_prefactor": 13.8}, {"step": "CH2* → CH* + H*", "times": "22", "rev-vdW-DF2": [-0.67, 0.2, 11.9, 12.1, 12.3], "r²SCAN+rVV10": [-0.82, 0.18, 12.1, 12.3, 12.4], "optB88-vdW": [-0.6, 0.26, 11.2, 11.5, 11.8], "RPBE": [-0.61, 0.24, 11.5, 11.7, 12.0], "bonds_at_the_saddle": "C–H 1.40 Å", "log10_prefactor": 13.9}, {"step": "2 CH* → C2H2*", "times": "11", "rev-vdW-DF2": [0.08, 1.38, -2.6, 0.0, 1.8], "r²SCAN+rVV10": [0.22, 1.51, -4.0, -1.2, 0.8], "optB88-vdW": [0.03, 1.34, -2.1, 0.4, 2.2], "RPBE": [0.1, 1.41, -2.9, -0.3, 1.6], "bonds_at_the_saddle": "C–C 2.08 Å", "log10_prefactor": 12.1}, {"step": "C2H2* → C2H2(g)", "times": "11", "rev-vdW-DF2": [3.19, 3.19, -16.3, -10.5, -6.4], "r²SCAN+rVV10": [3.51, 3.51, -19.8, -13.3, -8.8], "optB88-vdW": [3.03, 3.03, -14.6, -9.1, -5.2], "RPBE": [2.44, 2.44, -8.3, -3.9, -0.8], "log10_prefactor": 17.6}, {"step": "Al* + F* → AlF*", "times": "4", "rev-vdW-DF2": [-1.05, 0.04, 12.2, 12.3, 12.4], "r²SCAN+rVV10": [-1.16, 0.03, 12.4, 12.4, 12.5], "optB88-vdW": [-1.03, 0.03, 12.3, 12.4, 12.4], "RPBE": [-1.35, 0.0, 12.8, 12.8, 12.8], "bonds_at_the_saddle": "Al–F 2.66 Å", "log10_prefactor": 12.7}, {"step": "AlF* → AlF(g)", "times": "5", "rev-vdW-DF2": [2.86, 2.86, -13.9, -8.8, -5.2], "r²SCAN+rVV10": [3.38, 3.38, -19.5, -13.4, -9.1], "optB88-vdW": [2.79, 2.79, -8.2, -4.7], "RPBE": [2.54, 2.54, -10.6, -6.0, -2.9], "log10_prefactor": 16.3}, {"step": "2 H* → H2*", "times": "55/2", "rev-vdW-DF2": [0.52, 0.54, 7.8, 8.9, 9.7], "r²SCAN+rVV10": [0.66, 0.67, 6.3, 7.7, 8.7], "optB88-vdW": [0.5, 0.53, 8.0, 9.1, 9.9], "RPBE": [0.49, 0.51, 8.1, 9.2, 10.0], "bonds_at_the_saddle": "H–H 1.18 Å", "log10_prefactor": 13.7}, {"step": "H2* → H2(g)", "times": "55/2", "rev-vdW-DF2": [0.78, 0.78, 6.4, 7.8, 8.7], "r²SCAN+rVV10": [0.94, 0.94, 4.7, 6.4, 7.5], "optB88-vdW": [0.69, 0.69, 7.4, 8.6, 9.4], "RPBE": [0.56, 0.56, 8.7, 9.7, 10.4], "log10_prefactor": 14.7}]}]}, "competing_reactions": {"fastest_steps_of_each_reactant_and_ligand": {"RuF5*": [{"step": "RuF5* + Al* → RuF4* + AlF*", "values": "as above"}, {"step": "RuF5* → RuF4* + F*", "note": "In DFT further bonds parted beyond its top.", "rev-vdW-DF2": [-1.02, 0.1, 12.6, 12.7, 12.9], "r²SCAN+rVV10": [-0.94, 0.13, 12.2, 12.4, 12.6], "optB88-vdW": [-1.07, 0.08, 12.7, 12.9, 13.0], "RPBE": [-0.89, 0.04, 13.0, 13.1, 13.1], "bonds_at_the_saddle": "Ru–F 2.27 Å", "log10_prefactor": 13.6}, {"step": "RuF5* + Al(CH3)2* → Al(CH3)2F* + RuF4*", "rev-vdW-DF2": [-1.58, 0.2, 9.8, 10.2, 10.5], "r²SCAN+rVV10": [-1.54, 0.11, 10.8, 11.0, 11.1], "optB88-vdW": [-1.66, 0.25, 9.3, 9.7, 10.1], "RPBE": [-1.47, 0.28, 9.0, 9.5, 9.9], "bonds_at_the_saddle": "Ru–F 2.18 Å, Al–F 3.40 Å", "log10_prefactor": 11.9}, {"step": "RuF5* → RuF5(g)", "rev-vdW-DF2": [5.42, 5.42, -39.0, -29.1, -22.2], "r²SCAN+rVV10": [5.55, 5.55, -40.4, -30.3, -23.2], "optB88-vdW": [5.67, 5.67, -41.7, -31.3, -24.0], "RPBE": [3.82, 3.82, -22.0, -15.0, -10.2], "log10_prefactor": 18.6}], "AlH(CH3)2*": [{"step": "AlH(CH3)2* → Al(CH3)2* + H*", "rev-vdW-DF2": [-0.1, 0.3, 11.8, 12.3, 12.6], "r²SCAN+rVV10": [-0.13, 0.41, 10.6, 11.3, 11.8], "optB88-vdW": [-0.07, 0.24, 12.3, 12.7, 13.0], "RPBE": [-0.05, 0.23, 12.5, 12.9, 13.1], "bonds_at_the_saddle": "Al–H 2.46 Å", "log10_prefactor": 14.9}, {"step": "AlH(CH3)2* → AlH(CH3)* + CH3*", "values": "as above"}, {"step": "RuF5* + AlH(CH3)2* → AlH(CH3)2F* + RuF4*", "note": "Its top isn't a converged saddle, but is held where a learned potential's was.", "rev-vdW-DF2": [-1.01, 0.97, 4.9, 6.1], "r²SCAN+rVV10": [-0.99, 0.85, 4.4, 5.9, 7.0], "optB88-vdW": [-1.08, 0.97, 4.8, 6.1], "RPBE": [-0.89, 1.04, 2.4, 4.3, 5.6], "log10_prefactor": 13.4}, {"step": "AlH(CH3)2* → AlH(CH3)2(g)", "rev-vdW-DF2": [2.81, 2.81, -11.5, -6.5, -3.0], "r²SCAN+rVV10": [3.19, 3.19, -15.6, -9.9, -5.8], "optB88-vdW": [2.68, 2.68, -10.1, -5.4, -2.0], "RPBE": [1.97, 1.97, -2.6, 0.9, 3.3], "log10_prefactor": 18.2}], "CH3*": [{"step": "CH3* → CH2* + H*", "values": "as above"}, {"step": "CH3* → CH3(g)", "rev-vdW-DF2": [2.2, 2.2, -6.2, -2.2, 0.5], "r²SCAN+rVV10": [2.17, 2.17, -5.8, -1.9, 0.8], "optB88-vdW": [2.08, 2.08, -4.8, -1.1, 1.5], "RPBE": [1.58, 1.58, 0.4, 3.2, 5.2], "log10_prefactor": 17.1}]}, "the_precursor_alone": {"gases_given_off_less_taken_up_per_nm2": {"RuF5(g)": -8.7, "RuF4(g)": 3.7, "AlF(g)": 2.6, "AlF3(g)": 0.56, "[RuF5]2(g)": -0.072}, "left_on_each_nm2": {"F*": 12, "AlF3*": 4.3}, "doubt": "On a real face they may stay, or react in another way.", "one_of_its_routes": "RuF5(g) → RuF4(g) + F*", "steps": [{"step": "RuF5(g) → RuF5*", "rev-vdW-DF2": [-5.42, 0.0, 1.9, 3.3, 3.7], "r²SCAN+rVV10": [-5.55, 0.0, 0.1, 2.0, 3.2], "optB88-vdW": [-5.67, 0.0, 1.5, 3.7], "RPBE": [-3.82, 0.0, 3.8, 3.7, 3.7]}, {"step": "RuF5* → RuF4* + F*, with no saddle by assumption", "note": "Many starts of RuF5* fell apart as they relaxed on the learned potential PET-MAD, so the simulation lets it split and rejoin with no saddle, beside any path that has one. DFT didn't test that.", "reaction_energy_eV": {"rev-vdW-DF2": -1.02, "r²SCAN+rVV10": -0.94, "optB88-vdW": -1.07, "RPBE": -0.89}}, {"step": "RuF4* → RuF4(g)", "rev-vdW-DF2": [5.24, 5.24, -36.2, -26.7, -20.0], "r²SCAN+rVV10": [5.11, 5.11, -34.9, -25.5, -19.0], "optB88-vdW": [5.46, 5.46, -38.6, -28.6, -21.7], "RPBE": [3.62, 3.62, -19.0, -12.4, -7.9], "log10_prefactor": 19.4}]}, "by_thermodynamics": {"RuF5": {"reaction": "10/3 RuAl(s) + [RuF5]2(g) → 10/3 AlF3(s) + 16/3 Ru(s)", "electronic energy, and free energy at 200, 300 and 400 °C with each gas at 1 bar, in eV": {"rev-vdW-DF2": [-24.64, -23.06, -22.75, -22.44], "r²SCAN+rVV10": [-25.3, -23.71, -23.4, -23.09], "optB88-vdW": [-25.5, -23.91, -23.61, -23.3], "RPBE": [-20.86, -19.27, -18.97, -18.65]}}, "AlH(CH3)2": {"reaction": "2 RuAl(s) + AlH(CH3)2(g) → Ru2Al3(s) + 1/4 C(s) + 7/4 CH4(g)", "electronic energy, and free energy at 200, 300 and 400 °C with each gas at 1 bar, in eV": {"rev-vdW-DF2": [-2.38, -2.33, -2.35, -2.35], "r²SCAN+rVV10": [-2.65, -2.59, -2.61, -2.62], "optB88-vdW": [-2.22, -2.17, -2.18, -2.19], "RPBE": [-2.33, -2.28, -2.3, -2.3]}}}}, "simulated_growth": {"about": "Simulated every 25 °C. Growth is the metal's atoms a nm² in the last cycle, and counts from 0.15. That deposit may then still be changing, by tenfold or more. What one reactant deposits otherwise is named at about that share, and etching is a net loss of the metal. Such rates assume an endless supply of gas. Self-limited growth needn't be saturated, since the cycle may clear the residues that stop a reactant by itself. A window is where growth is self-limited, the metal's share of the deposit is within 9 at.% of the film's, the precursor doesn't go on depositing with its residues, and no foreign solid is named. One is named only if it's favoured at the end of every dose (in unlimited growth, of the precursor's), among the elements and the incomplete set of compounds, nearly all binary, that were calculated. The face also has to hold over one atom a nm² of each of its foreign elements, even if only in whole ligands, so a solid may be favoured within a window too. Of several, the one that gains most for each of its atoms is named, though another may be more stable. Where the cycles swing, and no solid passes that test in all of them, one that passes it in over half of them is named. All four functionals put every checked deposition from a halide, a carbonyl or RuO4 too far uphill, by about half of its enthalpy's mean size, so a lack of growth, or etching, may be false even where they agree.", "doubt": "No calculated solid limits how fast AlHF2 can leave, so that volatility is assumed. That rate is an upper bound, and the pressure can be several powers of ten off, so any etching, onset or end of growth there is unsure. Such swings need the model's uniform layer, and may not be real.", "rev-vdW-DF2": {"outcomes": {"50 °C": "no growth of RuAl, with solid C favoured", "75 °C": "no growth of RuAl, with solid AlF3 favoured", "100 to 275 °C": "no growth of RuAl, with solid AlF3 favoured; the co-reactant by itself, from the clean face, goes on depositing its own metal", "300 to 650 °C": "the cycles deposit an excess of the co-reactant's metal, off the film's composition, with solid C favoured; a dose converts or removes nearly all of the main solid within reach, so the amounts may depend on that assumed depth; the co-reactant by itself, from the clean face, goes on depositing its own metal"}, "°C": [100, 150, 250, 350], "Ru in a cycle": [0, 0, 0, 0, 0.22, 5.7, 7.2], "Al in a cycle": [0, 0, 0, -0.03, 110, 38000, 130000], "Ru from the precursor alone": [0, 0, 0, 0, 0, 0, 0], "atoms from AlH(CH3)2 alone, in one dose after a long exposure of the clean face": [0.39, 11, 170, 1600, 9300, 39000, 130000], "where_the_film_loses_almost_only_Al,_which_can't_last": "250 °C", "where_the_layer_swings_from_cycle_to_cycle_so_that_the_last_ones'_mean_is_given": "300 °C", "at_275_°C_where_the_cycles_give_no_growth": {"left_on_each_nm2": {"F*": 12, "AlF3*": 4.9}}}, "r²SCAN+rVV10": {"outcomes": {"50 to 75 °C": "no growth of RuAl, with solid C favoured", "100 to 125 °C": "no growth of RuAl, with solid AlF3 favoured", "150 to 425 °C": "no growth of RuAl, with solid AlF3 favoured; the co-reactant by itself, from the clean face, goes on depositing its own metal", "450 °C": "the cycles deposit an excess of the co-reactant's metal, with solid C favoured; a dose converts or removes nearly all of the main solid within reach, so the amounts may depend on that assumed depth; the co-reactant by itself, from the clean face, goes on depositing its own metal", "475 to 650 °C": "the cycles deposit an excess of the co-reactant's metal, off the film's composition, with solid C favoured; a dose converts or removes nearly all of the main solid within reach, so the amounts may depend on that assumed depth; the co-reactant by itself, from the clean face, goes on depositing its own metal"}, "°C": [100, 150, 250, 350], "Ru in a cycle": [0, 0, 0, 0, 0, 0, 0], "Al in a cycle": [0, 0, 0, 0, 0, 0, -0.028], "Ru from the precursor alone": [0, 0, 0, 0, 0, 0, 0], "atoms from AlH(CH3)2 alone, in one dose after a long exposure of the clean face": [0, 0.48, 15, 190, 1600, 9200, 39000], "where_the_film_loses_almost_only_Al,_which_can't_last": "400 °C", "where_the_layer_swings_from_cycle_to_cycle_so_that_the_last_ones'_mean_is_given": "450 to 475 °C", "at_400_°C_where_the_cycles_give_no_growth": {"left_on_each_nm2": {"F*": 12, "AlF3*": 4.9}}}, "optB88-vdW": {"outcomes": {"50 °C": "no growth of RuAl, with solid C favoured", "75 °C": "no growth of RuAl, with solid AlF3 favoured", "100 to 275 °C": "no growth of RuAl, with solid AlF3 favoured; the co-reactant by itself, from the clean face, goes on depositing its own metal", "300 to 650 °C": "the cycles deposit an excess of the co-reactant's metal, off the film's composition, with solid C favoured; a dose converts or removes nearly all of the main solid within reach, so the amounts may depend on that assumed depth; the co-reactant by itself, from the clean face, goes on depositing its own metal"}, "°C": [100, 150, 250, 350], "Ru in a cycle": [0, 0, 0, 0, 0.18, 4.3, 0.61], "Al in a cycle": [0, 0, 0, -0.048, 62, 19000, 5800], "Ru from the precursor alone": [0, 0, 0, 0, 0, 0, 0], "atoms from AlH(CH3)2 alone, in one dose after a long exposure of the clean face": [0.19, 5.8, 89, 820, 4800, 19000, 58000], "where_the_film_loses_almost_only_Al,_which_can't_last": "250 °C", "where_the_layer_swings_from_cycle_to_cycle_so_that_the_last_ones'_mean_is_given": "300 and 375 to 400 °C", "at_275_°C_where_the_cycles_give_no_growth": {"left_on_each_nm2": {"F*": 12, "AlF3*": 4.9}}}, "RPBE": {"outcomes": {"50 to 125 °C": "no growth of RuAl, with solid AlF3 favoured", "150 to 175 °C": "growth, off the film's composition, with solid C favoured; the co-reactant by itself, from the clean face, goes on depositing its own metal", "200 °C": "growth; a dose converts or removes nearly all of the main solid within reach, so the amounts may depend on that assumed depth; the co-reactant by itself, from the clean face, goes on depositing its own metal", "225 °C": "growth, off the film's composition; a dose converts or removes nearly all of the main solid within reach, so the amounts may depend on that assumed depth; the co-reactant by itself, from the clean face, goes on depositing its own metal", "250 to 650 °C": "the cycles deposit an excess of the co-reactant's metal, off the film's composition, with solid C favoured; a dose converts or removes nearly all of the main solid within reach, so the amounts may depend on that assumed depth; the co-reactant by itself, from the clean face, goes on depositing its own metal"}, "°C": [100, 150, 250, 350], "Ru in a cycle": [0, 1.1, 1.7, 19, 6.2, 9.0, 13], "Al in a cycle": [0, 0.027, 1.7, 130, 390, 870, 2100], "Ru from the precursor alone": [0, 0, 0, 0, 0, 0, 0], "atoms from AlH(CH3)2 alone, in one dose after a long exposure of the clean face": [0, 0.35, 10, 140, 390, 860, 2100], "where_the_film_loses_almost_only_Al,_which_can't_last": "125 °C", "at_125_°C_where_the_cycles_give_no_growth": {"left_on_each_nm2": {"F*": 12, "AlF3*": 4.8}}}, "rev-vdW-DF2, if every adsorbate crowds every other": {"50 to 250 °C": "no growth of RuAl, with solid AlF3 favoured", "275 °C": "no growth of RuAl, with solid C favoured", "300 °C": "no growth of RuAl, with solid AlF3 favoured; the co-reactant by itself, from the clean face, goes on depositing its own metal", "325 °C": "no growth of RuAl, with solid C favoured; the co-reactant by itself, from the clean face, goes on depositing its own metal", "350 to 375 °C": "growth, off the film's composition, with solid C favoured; a dose converts or removes nearly all of the main solid within reach, so the amounts may depend on that assumed depth; the co-reactant by itself, from the clean face, goes on depositing its own metal", "400 °C": "growth, off the film's composition; a dose converts or removes nearly all of the main solid within reach, so the amounts may depend on that assumed depth; the co-reactant by itself, from the clean face, goes on depositing its own metal", "425 °C": "the cycles deposit an excess of the co-reactant's metal, off the film's composition; a dose converts or removes nearly all of the main solid within reach, so the amounts may depend on that assumed depth; the co-reactant by itself, from the clean face, goes on depositing its own metal", "450 to 500 °C": "no growth of RuAl, with solid AlF3 favoured; the co-reactant by itself, from the clean face, goes on depositing its own metal", "525 to 625 °C": "no growth of RuAl; the co-reactant by itself, from the clean face, goes on depositing its own metal", "650 °C": "the cycles deposit an excess of the co-reactant's metal, off the film's composition; a dose converts or removes nearly all of the main solid within reach, so the amounts may depend on that assumed depth; the co-reactant by itself, from the clean face, goes on depositing its own metal"}, "rev-vdW-DF2, if a metal atom can join or leave the film with one halogen, as at a kink": {"50 °C": "no growth of RuAl, with solid C favoured", "75 °C": "no growth of RuAl, with solid AlF3 favoured", "100 to 275 °C": "no growth of RuAl, with solid AlF3 favoured; the co-reactant by itself, from the clean face, goes on depositing its own metal", "300 to 650 °C": "the cycles deposit an excess of the co-reactant's metal, off the film's composition, with solid C favoured; a dose converts or removes nearly all of the main solid within reach, so the amounts may depend on that assumed depth; the co-reactant by itself, from the clean face, goes on depositing its own metal"}}, "one_simulated_cycle": {"about": "Only the largest amounts are given.", "doses": [{"dose": "RuF5", "gases_given_off_less_taken_up": {"RuF4(g)": 2.7, "RuF5(g)": -1.7, "AlF(g)": 0.61, "[RuF5]2(g)": -0.61, "AlHF2(g)": 0.34, "AlH(CH3)F(g)": 0.15, "CH3(g)": 0.15}, "left_after_its_purge": {"Al*": 7.6, "C2*": 7.1, "AlF*": 7.0, "AlF3*": 2.3, "F*": 1.2}, "change_in_solids": {"Al(s)": -1.2, "RuAl(s)": -0.96, "Ru2Al3(s)": 0.44, "RuAl2(s)": 0.33, "RuAl6(s)": -0.031}}, {"dose": "AlH(CH3)2", "gases_given_off_less_taken_up": {"H2(g)": 280, "AlH(CH3)2(g)": -120, "C2H2(g)": 100, "C2H4(g)": 9.9, "CH4(g)": 2.1, "AlF(g)": 1.3, "AlHF2(g)": 0.51}, "left_after_its_purge": {"AlF*": 8.2, "Al*": 7.7, "C2*": 7.1, "AlF3*": 1.2, "F*": 0.77, "Al(CH3)*": 0.54}, "change_in_solids": {"Al(s)": 110, "RuAl6(s)": 0.65, "RuAl(s)": 0.43, "Ru2Al3(s)": -0.42, "RuAl2(s)": -0.29}}]}, "simulated_window_up_to_400_°C": {"rev-vdW-DF2": "none", "r²SCAN+rVV10": "none", "optB88-vdW": "none", "RPBE": "none", "agreement": "No functional has one.", "rev-vdW-DF2, if every adsorbate crowds every other": "none", "rev-vdW-DF2, if the steps whose tops weren't found have no barrier": "none", "rev-vdW-DF2, if a metal atom can join or leave the film with one halogen, as at a kink": "none"}}